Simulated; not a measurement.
{"formula": "Mg6SeS5", "space_group": "C2/m", "property": "point defect", "of": {"defect": "interstitial Se"}, "method": {"name": "r²SCAN supercell at one k-point, searched from several starting structures in PBEsol, corrected for its size, and set against HSE06's band edges", "program": "VASP 6.6.1, with our DFT code for the band edges and the permittivity, and pydefect 0.10.1 for the correction", "known_error": "This sort of defect wasn't checked systematically, but donors' levels deeper than 0.1 eV were 0.4 eV from measured ones on average, and anion vacancies' 0.6 eV; formation energies were 0.5 eV off for Schottky and Frenkel pairs, nearly all in halides, and a like calculation of neutral oxygen vacancies was 0.8 eV off."}, "notes": ["Aligned by the mean electrostatic potential, HSE06's valence-band top lies 0.41 eV below r²SCAN's, and its conduction-band bottom 0.07 eV below r²SCAN's, whose gap is 3.20 eV with the supercell's settings. Unless it is said below, a deep level stays put while those edges move, so its depth changes by that edge's shift.", "Each charge's spin was chosen in PBEsol, at a k-point that splits degenerate levels, so a higher one may be the true one. Only its likeliest places were calculated, so a lower one may have been missed. Only the nearest neighbours are listed, so longer bonds may be left out. HSE06 often makes so wide a gap too narrow, by a few tenths of an eV or, in the widest, by over 2 eV, so levels may lie further from one edge or both than is given, and one just inside the true gap may be missed. The edges' error also passes into the formation energies of charged states, and of those with a shallow or localised carrier.", "The remaining notes are on the crystal's structure and ground state.", "The gap in r²SCAN is typically 20 to 30% too narrow, by our tests."], "caution": "Some of these results are doubtful; see the notes after them.", "structure": {"cell": {"a": 6.43, "b": 11.138, "c": 6.428, "beta": 109.47}, "sites": [["Mg", "4i", 0.2568, 0, 0.7463], ["Mg", "8j", 0.245, 0.3293, 0.7475], ["Se", "2a", 0, 0, 0], ["S", "2d", 0, 0.5, 0.5], ["S", "4g", 0, 0.3336, 0], ["S", "4h", 0, 0.1667, 0.5]], "relaxed_in": "r²SCAN", "starting_structure": "a calculated one from the Alexandria database"}, "values": {"host_band_gap_eV": 3.54, "stable_charges": [2, 0], "further_charges_may_be_stable": true, "transition_levels": [{"charges": "+2/0", "above_valence_band_eV": 0.63, "below_conduction_band_eV": 2.9}], "formation_energy_with_fermi_level_at_valence_band_top_eV": {"+2": 1.81, "+1": 2.46, "0": 3.07, "-1": 6.71, "-2": 10.43}, "formation_energy_with_fermi_level_in_mid_gap_eV": 3.07, "growth_for_these_energies": {"favours_the_defect": "most", "chemical_potentials_from_elements_at_0_K_eV": {"Se": -0.03}, "in_equilibrium_with": ["the phases into which the crystal would decompose, in its place", "solid MgS from the Materials Project", "solid MgSe₂ from the Materials Project"]}, "opposite_growth": {"chemical_potentials_from_elements_at_0_K_eV": {"Se": -2.95}, "in_equilibrium_with": ["the phases into which the crystal would decompose, in its place", "elemental Mg", "solid MgS from the Materials Project"], "adds_to_formation_energy_eV": 2.91}, "capture_of_a_carrier": {"charge_before": 2, "captures": "electron", "zero_phonon_line_eV": 2.88, "relaxation_energy_eV": 0.96, "mean_phonon_energy_meV": 27, "huang_rhys_factor": 35.3, "classical_barrier_to_nonradiative_capture_eV": 0.97, "emission_peak_if_radiative_eV": 1.93, "emission_width_at_300_K_eV": 0.55}}, "ground_state": {"method": "r²SCAN", "program": "our DFT code", "energy_above_hull_meV_per_atom": 9, "magnetic_order": "none"}, "notes_on_the_results": {"notes": ["Charges from +2 to −2 were calculated, in a supercell of 48 atoms whose images lie 9.8 Å apart. There, at one mean-value k-point, away from Γ, VASP relaxed 22 defect structures with PBEsol, and then, with r²SCAN, the best at each charge that the defect held. A relaxation stops, often at its first step in the second functional, once it is predicted to gain under 4 meV more in the first or 8 meV in the second, and that gain is counted. One that runs out of steps may have up to 50 meV left. The size correction (after Kumagai and Oba) uses a static permittivity of 15.3.", "The level (+2/0) takes more than one electron at once, but there the charge +1 lies 0.02 eV higher, so near that a negative U isn't shown. No negative state was found to be stable in the gap (though the crossing (0/−1) lies only 0.10 eV inside the conduction band).", "At a charge of 0, it has 1 S at 2.12 Å and 3 Mg at 2.49 Å, and one S atom has moved 1.1 Å away from it. At a charge of +2, it has 2 S at 2.24 to 2.52 Å, 2 Mg at 2.44 to 2.61 Å and 1 Se at 2.59 Å, and one Mg atom has moved 0.9 Å away from it.", "At a charge of −2 it or the atoms near it can rearrange, but the best such structure that was found misses being stable by 0.28 eV where it comes nearest: it has 4 Mg at 2.41 to 2.47 Å and 4 S at 2.86 to 2.92 Å, and 3 S atoms have moved 0.6 to 0.8 Å away from it.", "These energies put the crystal 9 meV per atom above its competing phases of other formulas, which is within the functional's error, so it is taken as level with them, which narrows the chemical potentials' range or fixes them. From its element at 0 K, whatever else that would form, it costs 0.03 eV less.", "At a charge of +2 the defect can capture an electron from the conduction-band bottom, which frees 2.88 eV. The atoms then move, by 5.1 amu^½ Å in mass-weighted distance, and give 0.96 eV to phonons, so the emission peaks at 1.93 eV. Of that relaxation, 0.25 eV is the correction for the cell's size, mostly for the ions' polarisation beyond it. The motion and its forces are only those within the cell. By the forces that set off that motion, the phonons' mean energy is 27 meV, and so the Huang–Rhys factor is 35. That makes the band 0.38 eV wide at half its height in the cold, and 0.55 eV at 300 K. The two states' parabolas cross 0.97 eV up, which is the classical barrier to capture without light. Any error in HSE06's gap passes into these energies. This capture is at the level (+2/+1), 0.65 eV above the valence-band top and 2.88 eV below the conduction-band bottom. That isn't among the levels above, since the state at a charge of +1 misses being stable by 0.02 eV where it comes nearest. In that state, with one unpaired electron and 46% of the atoms' spin on one Se, it has 2 S at 2.17 to 2.62 Å and 2 Mg at 2.45 Å, and one S atom has moved 0.8 Å away from it. Stiff modes rule the phonons' mean energy, so the Huang–Rhys factor is a lower bound. In our tests in GaN, this method's emission peaks were 0.15 to 0.9 eV too low.", "Not every starting structure settled in the search for a distortion that traps a hole at a charge of −2, so a lower state at a charge of −1 may have been missed.", "These further numbers aren't settled. At a charge of −1 the search for a trapped hole found one that is bound by 3.77 eV, but without the hole that structure relaxes in PBEsol to 0.31 eV below the counted one at −2."]}, "run_times": {"this_property": ["Our DFT code, r²SCAN single point (12 atoms, 36 k-points): 8 s on 4 vCPUs (AMD EPYC).", "Our DFT code, HSE06 single point with band energies (12 atoms, 3×3×3 k-mesh, bands at 3 k-points): 40 s on 16 vCPUs (AMD EPYC).", "Our DFT code, r²SCAN single point with band energies (12 atoms, 100 k-points, bands at 4 k-points): 9 s on 4 vCPUs (AMD EPYC).", "Our DFT code, r²SCAN DFPT Γ-point phonons, permittivity and Born charges with their ground state (12 atoms, 36 k-points, further k-points of its own for the field's response): 37 s on 16 vCPUs (AMD EPYC).", "pydefect, finite-size charge corrections, 28 runs: 1 to 3 s each on 4 vCPUs, summing to 51 s.", "Its runs, timed or not, include those on the perfect crystal, and any on an element, but not those behind its hull of competing phases."]}}